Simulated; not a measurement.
{"formula": "Sr2GeO4", "space_group": "Fddd", "property": "electronic permittivity and Born charges", "method": {"name": "HSE06 perturbation theory, with the ions held, on the structure from r²SCAN", "program": "dft", "known_error": "In our tests of HSE06 on 19 crystals without moments, the electronic permittivity was typically 2% from the measured one, and at worst 35% too low."}, "notes": ["The indices and the reflectance, at normal incidence, hold well below the gap and above the vibrations, and the polarisability is by Clausius and Mossotti's relation. A single permittivity is a mean over directions, and the single index and the reflectance follow from the mean electronic permittivity. The principal indices are listed lowest first, and the birefringence is their spread.", "Tensors have x along a and y in the plane of a and b, and a Born tensor is that of the atom at its site's listed position, with a row for each direction of the field.", "The structure's stability wasn't tested in HSE06.", "The remaining notes are on the crystal's structure and ground state.", "The gap in r²SCAN is typically 20 to 30% too narrow, by our tests."], "values": {"electronic_permittivity": 2.93, "refractive_index": 1.71, "principal_refractive_indices": [1.703, 1.716, 1.719], "birefringence": 0.016, "reflectance_below_the_gap": 0.069, "electronic_polarisability_Å3_per_formula_unit": 10.5, "electronic_permittivity_tensor": [[2.94, 0, 0], [0, 2.95, 0], [0, 0, 2.9]], "born_charges_e": [{"site": "Sr", "mean": 2.44, "tensor": [[2.44, 0, 0], [0, 2.27, 0], [-0.02, 0, 2.6]]}, {"site": "Ge", "mean": 2.89, "tensor": [[2.87, 0, 0], [0, 3.2, 0], [0, 0, 2.6]]}, {"site": "O", "mean": -1.94, "tensor": [[-1.93, 0.29, -0.29], [0.33, -1.94, 0.05], [-0.35, 0.08, -1.95]]}]}, "structure": {"origin_choice": 2, "cell": {"a": 6.574, "b": 10.463, "c": 13.05}, "sites": [["Sr", "16f", 0.125, 0.439, 0.125], ["Ge", "8a", 0.125, 0.125, 0.125], ["O", "32h", 0.0327, 0.2689, 0.4441]], "relaxed_in": "r²SCAN", "starting_structure": "a calculated one from the Alexandria database"}, "ground_state": {"method": "r²SCAN", "program": "dft", "energy_above_hull_meV_per_atom": 22, "magnetic_order": "none"}, "notes_on_the_results": {"notes": ["The remaining notes are on the crystal's structure and ground state.", "The crystal lies 22 meV per atom above another structure of this formula, one from the Materials Project in space group Pna2_1."]}, "run_times": {"this_property": ["HSE06 single point (14 atoms, 16 k-points): 11 s on 16 vCPUs (Intel Xeon).", "HSE06 DFPT permittivity and Born charges with their ground state (14 atoms, 16 k-points, further k-points of its own for the field's response): 47 s on 16 vCPUs (Intel Xeon).", "Together these used 15 vCPU-minutes."]}}